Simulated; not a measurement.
{"formula": "MgP2O6", "space_group": "C2/c", "property": "dielectric response", "method": {"name": "r²SCAN perturbation theory, at 0 K", "program": "dft", "known_error": "In our tests against measurements, in r²SCAN, electronic permittivities of main-group and closed-shell compounds were typically 4% too high (65 crystals), and static ones under 20 were 4% off (85, mostly measured at room temperature)."}, "notes": ["The indices and the reflectance, at normal incidence, hold well below the gap and above the vibrations, and the polarisability is by Clausius and Mossotti's relation. A single permittivity is a mean over directions, and the single index and the reflectance follow from the mean electronic permittivity. The principal indices are listed lowest first, and the birefringence is their spread.", "Tensors have x along a and y in the plane of a and b, and a Born tensor is that of the atom at its site's listed position, with a row for each direction of the field. An element's sites are numbered in the structure's order.", "The listed frequencies are harmonic, at Γ and transverse, with each degenerate set given once. Stability away from Γ wasn't calculated.", "The remaining notes are on the crystal's structure and ground state.", "A crystal with this formula and space group has been made, but this one began from another, predicted structure, and needn't have the same arrangement of atoms.", "The gap in r²SCAN is typically 20 to 30% too narrow, by our tests."], "values": {"static_permittivity": 5.7, "electronic_permittivity": 2.54, "ionic_permittivity": 3.16, "refractive_index": 1.59, "principal_refractive_indices": [1.567, 1.604, 1.612], "birefringence": 0.045, "reflectance_below_the_gap": 0.053, "electronic_polarisability_Å3_per_formula_unit": 8.22, "static_permittivity_tensor": [[4.72, 0, -0.59], [0, 5.45, 0], [-0.59, 0, 6.93]], "electronic_permittivity_tensor": [[2.47, 0, -0.04], [0, 2.57, 0], [-0.04, 0, 2.59]], "born_charges_e": [{"site": "Mg", "mean": 2.26, "tensor": [[2.5, 0, 0.22], [0, 2.27, 0], [0.17, 0, 2.02]]}, {"site": "P", "mean": 3.63, "tensor": [[3.11, 0.34, -0.35], [-0.08, 3.65, -0.07], [-0.33, 0, 4.15]]}, {"site": "O1", "mean": -1.52, "tensor": [[-1.86, -0.28, -0.27], [-0.11, -1.24, 0.12], [-0.24, 0.06, -1.47]]}, {"site": "O2", "mean": -1.5, "tensor": [[-1.3, -0.45, 0.03], [-0.45, -2.04, -0.03], [0.02, -0.05, -1.16]]}, {"site": "O3", "mean": -1.74, "tensor": [[-1.21, 0.34, 0.48], [0.29, -1.5, -0.92], [0.46, -1.12, -2.52]]}], "infrared_active_frequencies_cm-1": [110, 160, 208, 277, 279, 332, 333, 361, 377, 393, 410, 464, 485, 516, 571, 576, 699, 779, 887, 1049, 1066, 1122, 1273, 1285], "permittivity_that_each_adds": [0.15, 0.18, 0.07, 0.07, 0.09, 0.0, 0.35, 0.25, 0.0, 0.02, 0.15, 0.88, 0.05, 0.18, 0.03, 0.02, 0.04, 0.0, 0.31, 0.09, 0.01, 0.08, 0.08, 0.05], "other_optical_frequencies_cm-1": [107, 112, 175, 181, 200, 244, 290, 296, 326, 329, 365, 377, 386, 394, 473, 492, 574, 575, 578, 727, 784, 891, 1062, 1078, 1179, 1262, 1263], "highest_polar_longitudinal_frequency_cm-1": 1353}, "measured": ["Measured on Mg(PO3)2 (amorphous): refractive index 1.4974 (at 546.06 nm, melt-quenched glass).", "Measured on Mg(PO3)2 (amorphous): refractive index 1.4974 (at 546.1 nm)."], "structure": {"cell": {"a": 9.676, "b": 8.828, "c": 4.993, "beta": 107.94}, "sites": [["Mg", "4e", 0, 0.11, 0.25], ["P", "8f", 0.2122, 0.4101, 0.2403], ["O", "8f", 0.1256, 0.0713, 0.6591], ["O", "8f", 0.1483, 0.2564, 0.1985], ["O", "8f", 0.1464, 0.4978, 0.4548]], "relaxed_in": "r²SCAN", "starting_structure": "a calculated one from the Alexandria database"}, "ground_state": {"method": "r²SCAN", "program": "dft", "energy_above_hull_meV_per_atom": 0, "magnetic_order": "none"}, "notes_on_the_results": {"notes": ["Of the 3.16 that the ions add to the mean permittivity, 0.88 comes from the vibration at 464 cm⁻¹ (kinetic energy 60% O and 33% P), 0.35 from that at 333 cm⁻¹ (60% O and 32% Mg) and 0.31 from that at 887 cm⁻¹ (85% O and 15% P). The lowest vibration that adds 0.1 or more is at 110 cm⁻¹ (94% O), and adds 0.15. The polar vibrations' mean frequency, weighted by what each adds and taken over inverse squares, is 301 cm⁻¹.", "The lowest optical vibration's kinetic energy is 80% O and 20% P, and the highest one's 57% O and 43% P.", "The structure's symmetry forbids piezoelectricity."]}, "run_times": {"this_property": ["r²SCAN DFPT Γ-point phonons, permittivity and Born charges with their ground state (18 atoms, 48 k-points, further k-points of its own for the field's response): 38 s on 16 vCPUs (Intel Xeon)."]}}